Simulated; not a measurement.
{"formula": "Nb2C", "space_group": "P-31m", "property": "surface energy and work function", "of": {"face": "(1 0 -1 1)", "termination": "Nb, with Nb at 0.56 Å and C at 0.84 Å beneath it as cut"}, "method": {"name": "r²SCAN on a slab", "program": "dft", "known_error": "In our r²SCAN tests, work functions were 0.2 eV too low on average and up to 0.7 (37 faces of 16 crystals), and five elements' mean surface energies within 21% of measurement; compounds' are untested."}, "notes": ["The surface stress is rough: in our test on one face of a metal, it went from 0.8 to 1.9 N/m with the mesh and the thickness.", "The cut breaks 45.8 Nb–Nb (3.03 to 3.18 Å) and 10.8 Nb–C (2.19 to 2.21 Å) bonds per nm², for the two new faces together.", "The slab is bare and stoichiometric. A learned potential (PET-OMat) chose its cut and starting positions, from which r²SCAN relaxed it. A reconstruction may have been missed, and no other thickness was tried."], "caution": "The crystal's structure or ground state is in some doubt; see the notes after the results.", "structure": {"cell": {"a": 5.431, "c": 4.949}, "sites": [["Nb", "6k", 0.3376, 0, 0.2491], ["C", "1a", 0, 0, 0], ["C", "2d", "1/3", "2/3", 0.5]], "relaxed_in": "r²SCAN", "starting_structure": "a calculated one from the Materials Cloud three-dimensional crystals database, as copied in the data set Massive Atomic Diversity", "slab": {"atoms": 36, "thickness_A": 13.6, "surface_cell": {"a": 5.43, "b": 7.35, "gamma": 68.3}}}, "values": {"surface_energy_J_per_m2": 2.81, "work_function_eV": 3.09, "tensile_surface_stress_averaged_over_directions_N_per_m": 1.4, "outer_atoms_move_out_from_slab_middle_A": {"Nb": -0.21}}, "ground_state": {"method": "r²SCAN", "program": "dft", "energy_above_hull_meV_per_atom": 21, "magnetic_order": "none"}, "notes_on_the_results": {"notes": ["The remaining notes are on the crystal's structure and ground state.", "The crystal lies 21 meV per atom above another structure of this formula, one from the Materials Project in space group Pnma."]}, "run_times": {"this_property": ["The learned potential PET-OMat, first guess at the structure, which DFT may not use (9 atoms): 12 s on 4 vCPUs (AMD EPYC).", "The learned potential PET-OMat, screening and relaxations of candidate slabs, 3 runs (at most 112 atoms): from 39 s (1 face) to 5.3 min (12 faces) on 16 vCPUs, summing to 7.3 min.", "r²SCAN relaxation in a fixed cell, 5 runs (cell with vacuum): from 22 s (27 atoms, 49 k-points, 5 steps) to 95 s (54 atoms, 28 k-points, 6 steps) on 16 vCPUs (AMD EPYC), summing to 4.8 min.", "r²SCAN single point, 9 runs: from 20 s (27 atoms, 100 k-points, cell with vacuum) to 91 s (54 atoms, 60 k-points, cell with vacuum) on 16 vCPUs, summing to 6.9 min.", "r²SCAN single point (9 atoms, 1,400 k-points): 22 s on 4 vCPUs (AMD EPYC).", "Together these used 5.1 vCPU-hours.", "These runs were for 5 cuts of its faces together."]}}